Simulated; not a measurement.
{"formula": "Fe2OBr3", "space_group": "C2/m", "property": "effective masses", "method": {"name": "r²SCAN+U+rVV10 without spin–orbit coupling or phonons, as the bare bands' conductivity masses, averaged over each edge's carriers at 300 K", "program": "The DFT code and BoltzTraP2 26.3.1"}, "notes": ["A carrier's mass is the harmonic mean over directions.", "The distance to the next band is the least at one k-point, among the states within 0.1 eV of the edge.", "The masses are averaged over magnetic domains.", "The moments are held in their order, which a real crystal may have lost at 300 K. Another order, even of nearly the same energy, can halve or double a heavy mass.", "Values are capped at 50 mₑ. A heavier mass is only rough, and the interpolation's noise can make it far too light.", "These masses can depend strongly on the U, and with the same U two codes differed by a quarter in one of our tests. Real carriers in such a crystal may hop as small polarons, which are left out.", "The remaining notes are on the crystal's structure and ground state.", "In our tests on five chlorides and bromides, the gap in r²SCAN with a U was up to 1.5 eV too narrow.", "r²SCAN+U+rVV10 can choose the wrong magnetic order, or give one to a crystal that really has none."], "caution": "Some of these results are doubtful; see the notes after them.", "values": {"electron_mass_mₑ": 13, "electron_masses_by_direction_mₑ": {"along b": 5.3, "at 14° from [10−1]": 38, "at 17° from [101]": "over 50"}, "electron_density_of_states_mass_mₑ": 13, "effective_density_of_conduction_states_at_300_K_per_cm3": 1.2e+21, "distance_to_the_next_conduction_band_of_its_spin_eV": 0.0, "hole_mass_mₑ": 29, "hole_masses_by_direction_mₑ": {"along b": 13, "at 9° from c": 50, "at 9° from the normal to the bc plane": "over 50"}, "hole_density_of_states_mass_mₑ": 12, "effective_density_of_valence_states_at_300_K_per_cm3": 9.9e+20, "distance_to_the_next_valence_band_of_its_spin_eV": 0.2}, "structure": {"cell": {"a": 16.611, "b": 3.444, "c": 9.738, "beta": 109.63}, "sites": [["Fe", "4i", 0.0785, 0, 0.2495], ["Fe", "4i", 0.4125, 0, 0.0372], ["O", "4i", 0.4563, 0, 0.8636], ["Br", "4i", 0.077, 0, 0.7473], ["Br", "4i", 0.2011, 0, 0.1361], ["Br", "4i", 0.3587, 0, 0.5485]], "relaxed_in": "r²SCAN+U+rVV10 (U = 2.5 eV on Fe)", "starting_structure": "a calculated one from the Alexandria database"}, "ground_state": {"method": "r²SCAN+U+rVV10", "program": "dft", "energy_above_hull_meV_per_atom": 140, "magnetic_order": "antiferromagnetic"}, "notes_on_the_results": {"notes": ["Electrons: 5.35 mₑ along b, 37.5 at 14° from [10−1] and 72 at 17° from [101], with a harmonic mean of 13.2. Their density-of-states mass, with all bands and valleys, is 13.1 mₑ. At the edge's own wavevector, the next band of its spin lies 0.06 eV higher. Among the states within 0.1 eV of the edge, that vertical distance falls to zero.", "Holes: 13.0 mₑ along b, 49.8 at 9° from c and 150 at 9° from the normal to the bc plane, with a harmonic mean of 28.9. Their density-of-states mass, with all bands and valleys, is 11.6 mₑ. At the edge's own wavevector, the next band of its spin lies 0.39 eV lower. Among the states within 0.1 eV of the edge, that vertical distance falls to about 0.20 eV.", "The magnetic cell is twice as large as the crystal's primitive cell. That folds the bands, so the next band can be the same one, brought from another wavevector.", "The remaining notes are on the crystal's structure and ground state.", "In rougher runs, whose k-points may differ, another magnetic order lies only 0.9 meV per Fe below the one that is given, and has a gap in r²SCAN+U+rVV10 that is about 0.4 eV narrower.", "In its magnetic order, a distortion strains the crystal by up to 0.9% and shifts atoms by up to 0.06 Å, which is averaged out in the structure that is given."], "on_the_method": {"known_error": "We have no test on magnets or on bands as narrow as its electrons' and holes', whose masses depend strongly on the functional and the U, and whose real carriers often hop as small polarons."}}, "run_times": {"this_property": ["r²SCAN+U+rVV10 single point with band energies, 4 runs (24 atoms, 96 k-points, spin-polarised): from 53 s (bands at 224 k-points) to 5.2 min (bands at 320 k-points) on 16 vCPUs, summing to 11 min.", "BoltzTraP2, band interpolation and Boltzmann transport (24 atoms, 24 bands, 246 irreducible k-points): 7 s on 4 vCPUs (AMD EPYC).", "Together these used 2.8 vCPU-hours."]}}